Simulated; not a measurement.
{"formula": "Hf6ZnAl", "space_group": "P4/mmm", "property": "optical response and colour of a metal", "method": {"name": "r²SCAN", "program": "dft", "known_error": "In our tests on 21 metals, its reflectance near 633 nm missed the measured one by 4 percentage points in the median, but by 19 to 28 in copper, TiN and AuAl₂, and in an earlier test by 38 in VN."}, "notes": ["The spectrum is that of independent particles, without local fields or spin–orbit coupling. The free electrons' damping isn't calculated, but taken as 0.1 eV. The transitions between bands are smeared by 0.1 eV, and their lifetimes, which would smooth peaks and dips, are left out.", "A reflectance is a flat surface's at normal incidence, and the colour is that of its mirror reflection in daylight. They and ε are means over polarisations. The film is free-standing and has that mean ε, and the sunlight is AM1.5G. The sphere is far smaller than the wavelength, and a value for a range is a mean over photon energy.", "The lowest plasmon is taken as the first energy at which ε₁ rises through zero with an ε₂ under 2, or under 5 if that zero is sharp. The strongest peak of energy loss can lie far higher. Over 8 eV ε₁ often grazes zero, so the plasmon can be many eV wide, and another zero could have counted. Its energy hasn't been tested against measurement."], "values": {"unscreened_plasma_energy_of_free_electrons_eV": 3.13, "polarisation_of_plasmon_and_onset": "none, as they are those of the mean ε", "lowest_plasmon_eV": 17.11, "interband_onset_eV": null, "reflectance_percent": {"450 nm": 57, "550 nm": 61, "633 nm": 59, "650 nm": 58}, "permittivity_at_633_nm": {"ε1": -0.48, "ε2": 27}, "interband_ε2": {"0.5 eV": 70, "0.75 eV": 52, "1 eV": 55, "1.25 eV": 46, "1.5 eV": 34, "2 eV": 27, "3 eV": 14, "5 eV": 7.9}, "plasmonic_quality_−ε1/ε2_at_633_nm": 0.02, "colour_CIELAB": {"L*": 82, "a*": -2, "b*": 3, "C*": 4}, "sunlight_absorbed_by_an_opaque_piece_percent": 38, "daylight_through_a_10_nm_film_percent": 18, "width_of_hyperbolic_range_eV": 0.0, "absorption_of_a_small_sphere_in_water_um2_per_um3": {"400 to 700 nm": 14, "700 to 1350 nm": 3.9}, "mean_interband_ε2_from_800_to_2500_nm": 50}, "structure": {"cell": {"a": 4.306, "c": 8.599}, "sites": [["Hf", "1a", 0, 0, 0], ["Hf", "1b", 0, 0, 0.5], ["Hf", "4i", 0, 0.5, 0.2495], ["Zn", "1c", 0.5, 0.5, 0], ["Al", "1d", 0.5, 0.5, 0.5]], "relaxed_in": "r²SCAN", "starting_structure": "a guess, made by putting other elements into a known structure and scaling its cell"}, "ground_state": {"method": "r²SCAN", "program": "dft", "energy_above_hull_meV_per_atom": 45, "magnetic_order": "none"}, "notes_on_the_results": {"notes": ["The mean ε₁ first rises through zero at 0.57 eV, but with an ε₂ of 70 that is too damped to count as a plasmon. The lowest zero that is sharp, or has little loss, is the plasmon at 17.11 eV.", "The mean ε₂ of the transitions between bands is already over 1 at 0.3 eV, the lowest energy that is looked at, so no onset is given. A clear window, in which it stays under 1 just above the plasmon, is looked for only where the plasmon lies under 5 eV.", "The absorption of a small sphere of it in water has no strong, clear peak between 0.5 and 5 eV, but rises to 68 μm² per μm³ by 5 eV. The sphere's plasmon needs ε₁ near −3.5 and a small ε₂.", "From 6.15 eV to 6.34 eV, ε₁ is negative for one polarisation and positive for another, and that is the widest of several such stretches. But to count as hyperbolic it has to be larger in size than ε₂ in both, and no such range is 0.05 eV wide. Within that stretch it comes nearest at 6.22 eV, where ε is −0.29 + 5.4i across c and 0.28 + 5.3i along c."]}, "run_times": {"this_property": ["r²SCAN single point with independent-particle optics (8 atoms, 384 k-points, 192-point k-mesh for the optics, 163 bands, k·p interpolation between the k-points): 2.3 min on 4 vCPUs (Intel Xeon)."]}}